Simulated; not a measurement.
{"formula": "Rb6HgSe4", "space_group": "P6_3mc", "property": "dielectric response", "method": {"name": "r²SCAN perturbation theory for the field, and r²SCAN+rVV10 finite displacements for the vibrations, at 0 K", "program": "dft", "known_error": "In our tests against measurements, in r²SCAN, electronic permittivities of main-group and closed-shell compounds were typically 4% too high (65 crystals), and static ones under 20 were 4% off (85, mostly measured at room temperature)."}, "notes": ["The indices and the reflectance, at normal incidence, hold well below the gap and above the vibrations, and the polarisability is by Clausius and Mossotti's relation. A single permittivity is a mean over directions, and the single index and the reflectance follow from the mean electronic permittivity. The principal indices are listed lowest first, and the birefringence is their spread.", "Tensors have x along a and y in the plane of a and b, and a Born tensor is that of the atom at its site's listed position, with a row for each direction of the field. An element's sites are numbered in the structure's order.", "The listed frequencies are harmonic, at Γ and transverse, with each degenerate set given once. Stability away from Γ wasn't calculated.", "The static permittivity is for a cell that keeps its shape, so it leaves out any part from a piezoelectric strain.", "The values leave out spin–orbit coupling.", "The remaining notes are on the crystal's structure and ground state.", "The gap in r²SCAN+rVV10 is typically 20 to 30% too narrow, by our tests."], "structure": {"cell": {"a": 10.73, "c": 8.102}, "sites": [["Rb", "6c", 0.1494, 0.8506, 0], ["Rb", "6c", 0.4756, 0.5244, 0.3185], ["Hg", "2b", "1/3", "2/3", 0.6949], ["Se", "2b", "1/3", "2/3", 0.0345], ["Se", "6c", 0.1931, 0.8069, 0.595]], "relaxed_in": "r²SCAN+rVV10", "starting_structure": "a calculated one from the Materials Project"}, "values": {"static_permittivity": 7.49, "electronic_permittivity": 3.89, "ionic_permittivity": 3.6, "refractive_index": 1.97, "principal_refractive_indices": [1.964, 1.964, 1.987], "birefringence": 0.024, "reflectance_below_the_gap": 0.107, "electronic_polarisability_Å3_per_formula_unit": 47.3, "static_permittivity_tensor": [[7.32, 0, 0], [0, 7.32, 0], [0, 0, 7.83]], "electronic_permittivity_tensor": [[3.86, 0, 0], [0, 3.86, 0], [0, 0, 3.95]], "born_charges_e": [{"site": "Rb1", "mean": 1.07, "tensor": [[1.01, 0.16, -0.07], [0.16, 1.2, 0.04], [-0.18, 0.1, 1.01]]}, {"site": "Rb2", "mean": 1.07, "tensor": [[1.18, -0.3, -0.16], [-0.3, 0.84, 0.09], [-0.06, 0.03, 1.18]]}, {"site": "Hg", "mean": 1.97, "tensor": [[1.94, 0, 0], [0, 1.94, 0], [0, 0, 2.04]]}, {"site": "Se1", "mean": -2.04, "tensor": [[-1.68, 0, 0], [0, -1.68, 0], [0, 0, -2.74]]}, {"site": "Se2", "mean": -2.12, "tensor": [[-2.32, 0.2, -0.27], [0.2, -2.09, 0.16], [-0.25, 0.15, -1.96]]}], "infrared_active_frequencies_cm-1": [43, 49, 51, 68, 69, 70, 72, 78, 78, 91, 98, 104, 109, 117, 133, 142, 152], "permittivity_that_each_adds": [0.01, 0.15, 0.01, 0.1, 0.02, 0.04, 0.08, 0.05, 0.01, 0.16, 0.2, 1.09, 1.0, 0.16, 0.11, 0.38, 0.0], "other_optical_frequencies_cm-1": [36, 39, 43, 51, 58, 59, 60, 61, 64, 67, 67, 69, 71, 90, 94, 95, 103, 105, 108, 114, 116, 120, 133, 137, 153], "highest_polar_longitudinal_frequency_cm-1": 162}, "ground_state": {"method": "r²SCAN+rVV10", "program": "dft", "energy_above_hull_meV_per_atom": 0, "magnetic_order": "none"}, "notes_on_the_results": {"notes": ["Of the 3.60 that the ions add to the mean permittivity, 1.09 comes from the vibration at 104 cm⁻¹ (kinetic energy 63% Se and 34% Rb), 1.00 from that at 109 cm⁻¹ (68% Se and 32% Rb) and 0.38 from that at 142 cm⁻¹ (78% Se and 14% Hg). The lowest vibration that adds 0.1 or more is at 49 cm⁻¹ (63% Rb, 21% Se and 16% Hg), and adds 0.15. The polar vibrations' mean frequency, weighted by what each adds and taken over inverse squares, is 96 cm⁻¹.", "The lowest optical vibration's kinetic energy is 65% Rb and 28% Se, and the highest one's 96% Se."]}, "run_times": {"this_property": ["r²SCAN+rVV10 finite-difference Γ-point phonons with their ground state (22 atoms, 36 k-points): 3.3 min on 16 vCPUs (AMD EPYC).", "r²SCAN DFPT permittivity and Born charges with their ground state (22 atoms, 36 k-points, further k-points of its own for the field's response): 70 s on 16 vCPUs (AMD EPYC).", "Together these used 72 vCPU-minutes."]}}